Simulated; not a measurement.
{"formula": "Cr2NiIr9", "space_group": "P4/mmm", "property": "magnetocrystalline anisotropy and orbital moments", "method": {"name": "r²SCAN with spin–orbit coupling, in the projected form, by second variation, summed by tetrahedra", "program": "dft", "known_error": "On 20 ferromagnetic metals in our tests, given their measured structures and orders, it had the measured easy direction for 16 and the anisotropy constant within a factor of two for 10, but another order can reverse its sign. r²SCAN has no unique form for spins that can tilt. On 60 random magnets with small cells, in the DFT code but with smearing, older PAW data and coarser k-meshes, the spin–orbit part in its multicollinear form, which we trust less, differed from the projected form's by a median of 21%, and had the other sign for 6. In the projected form, second variation came within 10% of self-consistent runs for 56 of the 58 of those that had both."}, "notes": ["In the calculated order, spins are opposed in all of the Cr–Ni pairs at 3.76 Å and in none of the Cr–Cr pairs at 3.80 Å. The real crystal's pattern can be another.", "With so heavy an element, second variation can be a third off a self-consistent result.", "The anisotropy is for 0 K, and includes the dipolar energy. We haven't tested the orbital moments against measurements.", "An element's sites are numbered as they come in the structure.", "The remaining notes are on the crystal's structure and ground state.", "r²SCAN puts the magnetic metals Cr, Fe and Co too low in energy beside many of their compounds, so one that has been made can seem unstable, most of all where that element is among its competing phases.", "r²SCAN can give a metal moments that are too large, or that the real one lacks, and can choose the wrong order."], "structure": {"cell": {"a": 3.795, "c": 11.395}, "sites": [["Cr", "2g", 0, 0, 0.33], ["Ni", "1a", 0, 0, 0], ["Ir", "1c", 0.5, 0.5, 0], ["Ir", "2e", 0, 0.5, 0.5], ["Ir", "2h", 0.5, 0.5, 0.3337], ["Ir", "4i", 0, 0.5, 0.1673]], "relaxed_in": "r²SCAN", "starting_structure": "a calculated one from the Alexandria database"}, "values": {"anisotropy_constant_MJ_per_m3": -3.8, "anisotropy_energy_meV_per_magnetic_atom": -1.3, "easy_plane_at_right_angles_to": "c", "direction_is_clear_of_the_k_point_error": true, "spin_magnetisation_T": 0.09, "orbital_moments_μB": {"spins along c": {"Cr": 0.059, "Ni": 0.002, "Ir1": 0.064, "Ir2": 0.072, "Ir3": 0.088, "Ir4": 0.072}, "spins along [110]": {"Cr": 0.06, "Ni": 0.005, "Ir1": 0.053, "Ir2": 0.077, "Ir3": 0.072, "Ir4": 0.077}}}, "ground_state": {"method": "r²SCAN", "program": "dft", "energy_above_hull_meV_per_atom": 28, "magnetic_order": "ferrimagnetic"}, "notes_on_the_results": {"notes": ["Spin–orbit coupling is added to the collinear state by second variation. In r²SCAN the spin moments within atomic spheres are Cr 2.27, Ni −0.68, Ir1 −0.34, Ir2 −0.26, Ir3 −0.28, Ir4 −0.34 μB. The magnetic atoms are taken to be those of Cr and Ni.", "The spins lie in the plane at right angles to c. Along c they cost 1.30 meV per magnetic atom more, so K = −3.80 MJ/m³, to within about 0.23 from the k-points and how they are summed.", "In meV per magnetic atom, the energy along [110] less that along c is made of −1.13 from spin–orbit coupling in second variation with smearing, −0.15 from removing the smearing and −0.01 from the dipolar fields between the atoms (without a sample's shape). Half the change in each element's spin–orbit energy is Cr −0.09, Ni −0.02, Ir −0.93. That splits what two elements cause together equally between them, and would add up to the first part if second order were exact.", "Orbital moments are means over a site's atoms, projected on orthogonalised (Löwdin) atomic orbitals, in second variation, and positive where parallel to the atom's spin.", "The anisotropy field 2|K|/M would be 108.2 T, but no field, magnetic hardness or energy product is given as a value where μ₀M is under 0.2 T.", "The dipolar part is summed over the spin density of the run without spin–orbit coupling. It leaves out each atom's field on itself, taking an atom to be all the points that lie nearest to it.", "In its projected form, r²SCAN sees the spin density only along the direction that is being tested, so a tilt of the spins away from that direction has no exchange field.", "The finest k-mesh has 7,776 points. The directions' energies are summed on it by tetrahedra, which have no smearing but converge more slowly with the k-mesh. The density, the spin and orbital moments and the elements' shares have a Gaussian smearing of 0.1 eV. The PAW data and the cutoff, of 627 eV, are the defaults of the DFT code."]}, "run_times": {"this_property": ["r²SCAN single point (12 atoms, 288 k-points, spin-polarised): 48 s on 4 vCPUs (Intel Xeon).", "NumPy and SciPy, dipolar sum over the spin density: 9 s on 4 vCPUs (Intel Xeon).", "r²SCAN single point with force-theorem magnetic anisotropy, continued from the converged state, 2 runs (12 atoms, 288 k-points, spin-polarised): 7.6 min (2,304-point k-mesh for the non-self-consistent bands) and 17 min (7,776-point k-mesh for the non-self-consistent bands) on 4 vCPUs (Intel Xeon).", "Together these used 1.7 vCPU-hours."]}}